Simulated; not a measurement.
{"property": "binding energies and charge levels of a defect pair", "host": "4H-SiC", "formula": "SiC", "space_group": "P6_3mc", "defect": "Si on a site of C next to vanadium (V, which isn't a vacancy) on a site of Si", "symbol": "Si_C–V_Si", "method": "The defects' values and the gaps are calculated by DFT, and not measured. The main ones are the hybrid HSE06's, with r²SCAN's beside them where those were obtained. The program is the DFT code, a plane-wave PAW code, at 420 eV, with one mean-value k-point in each supercell. In every functional the cell is held at r²SCAN's lattice, and the host's sites and the distances between them are r²SCAN's. At each charge r²SCAN relaxed many starts in the small cell (sites, bonds made or broken, spins and random moves), and the best of those in the main cell. HSE06 then relaxed the best few at the charges that might be stable, with further starts where a carrier might settle on one atom. In the main cell the lowest states' energies add r²SCAN's change from that k-point to a 2×2×2 mesh. Charged cells have Kumagai and Oba's correction (Phys. Rev. B 89, 195205), by our own code, with the static permittivity. Band edges are the perfect crystal's in the same functional, a hybrid's from a coarse mesh plus r²SCAN's change to a fine one, and they aren't shifted to the measured gap. As a check of the size, r²SCAN's lowest structures were relaxed again in the large cell. There is no spin–orbit coupling, dispersion term or vibrational energy. Each run's spin is collinear and fixed. Open shells with no net spin were tried only on dangling bonds in a covalent crystal, or where some moments had turned over by themselves. Holes on separate anions were mostly tried only with parallel spins, so their net spin is undecided.", "known_error": "Against 60 measured levels of pairs, most of them in Si and none a deep one in an oxide, this method's HSE06 missed by 0.09 eV on average and by at most 0.42, so close levels or spins may be in the wrong order, and 14 of the 60 came out metastable or at or beyond a band's edge. Against 18 measured binding energies HSE06 missed by 0.21 eV on average and by at most 0.74, nearly always binding too strongly. Other functionals' values weren't checked against measurements. Levels in wide-gap oxides and nitrides are probably less sure, since they move with the share of exact exchange. The large cell moved about 95% of r²SCAN's levels and bindings by 0.09 eV or less, though it tends to move a layered host's further. Searching 61 defects again, with three times the random moves, found a lower state in HSE06 for 5 of them, by 0.2 to 0.5 eV, and at 7 of 183 stable charges.", "definitions": "The two parts are nearest neighbours of their kinds of site, and an interstitial lies beside its partner or on an atom beside it. A binding energy is the separate parts' energy less the pair's, so it's positive where they attract. At a fixed charge the parts share it in the cheapest way that their counted states allow, which may leave a hole (h⁺) or an electron (e⁻) to the crystal. At a given Fermi level each has its own stable charge, and electrons come and go at that level. A neutral defect is the lowest of its neutral state and its charged ones with their carriers given to the crystal, at the band's edge or self-trapped. Each charge has the lowest sites, shape and spin that were found for it, so a level may join states on unlike sites. Levels are thermodynamic. Stable charges, structures and unlabelled values are HSE06's. A level at or just beyond an edge is of a localised state, and may lie inside the real gap, above all where HSE06's is too narrow. Another functional's values are for the same charges, from its own valence band, and may lie outside its own gap. They're left out where no such state was obtained in it, or its lowest isn't counted. A state isn't counted if a carrier has over 30% of its weight spread on the far half of the atoms, so shallow, hydrogen-like levels are missing, and such a donor or acceptor shows as charged across the gap. Nor is one in which the host breaks down at an extreme charge, by joining its anions with more holes than the parts bring or by further atoms leaving their sites, though most that have a milder charge's shape do count, as do most pairs with v_O at +2. Such states weren't searched in full. A state's energy is its cell's less the perfect cell's, with its electrons exchanged at the valence band's top and no reservoir for its atoms. Its nearest atoms are in Å from its middle. An atom's moment is the spin in its share of the cell, which can be a neighbour's dangling bond's. A small v is a vacancy.", "notes_with_values_in_HSE06_unless_they_name_another_method": [], "band_gap_eV": {"HSE06": 3.14, "r2SCAN": 2.6}, "binding_energies": {"at_fixed_charge": [{"reaction": "Si_C(+1) + V_Si(+1) + h⁺ → Si_C–V_Si(+3)", "binding_eV": {"HSE06": 1.67}}, {"reaction": "Si_C(+1) + V_Si(+1) → Si_C–V_Si(+2)", "binding_eV": {"HSE06": 1.5, "r2SCAN": 0.9, "r2SCAN_in_the_large_cell": 0.88}}, {"reaction": "Si_C(0) + V_Si(+1) → Si_C–V_Si(+1)", "binding_eV": {"HSE06": 1.07, "r2SCAN": 1.01, "r2SCAN_in_the_large_cell": 1.01}}, {"reaction": "Si_C(0) + V_Si(0) → Si_C–V_Si(0)", "binding_eV": {"HSE06": 0.79, "r2SCAN": 0.81, "r2SCAN_in_the_large_cell": 0.82}}, {"reaction": "Si_C(0) + V_Si(-1) → Si_C–V_Si(-1)", "binding_eV": {"HSE06": 0.55, "r2SCAN": 0.66, "r2SCAN_in_the_large_cell": 0.67}}], "by_fermi_level_in_HSE06": [{"fermi_level": "the valence band's top", "reaction": "Si_C(+1) + V_Si(+1) → Si_C–V_Si(+3) + e⁻", "binding_eV": {"HSE06": 1.67}}, {"fermi_level": "mid-gap", "reaction": "Si_C(0) + V_Si(0) → Si_C–V_Si(0)", "binding_eV": {"HSE06": 0.79}}, {"fermi_level": "the conduction band's bottom", "reaction": "Si_C(0) + V_Si(-1) → Si_C–V_Si(-1)", "binding_eV": {"HSE06": 0.55}}], "between_neutral_defects_in_HSE06": {"binding_eV": {"HSE06": 0.79}, "with_their_carriers_in_the_crystal": []}, "further_apart_in_r2SCAN": {"charge": 1, "about": "Some pairings beyond nearest neighbours, on the nearest pair's kinds of site, each relaxed once at its spin, with no search. A negative energy means that it's bound more strongly.", "pairings": [{"sites_apart_Å": 3.15, "energy_above_the_nearest_pair_eV": {"r2SCAN": 0.72}}, {"sites_apart_Å": 3.61, "energy_above_the_nearest_pair_eV": {"r2SCAN": 0.99}}, {"sites_apart_Å": 4.4, "energy_above_the_nearest_pair_eV": {"r2SCAN": 0.95}}]}}, "stable_charges_in_HSE06": [3, 2, 1, 0, -1], "charge_transition_levels": [{"transition": "(+3/+2)", "above_valence_band_eV": {"HSE06": 0.17, "r2SCAN": -0.12, "r2SCAN_in_the_large_cell": -0.1}, "below_conduction_band_in_HSE06_eV": 2.97}, {"transition": "(+2/+1)", "above_valence_band_eV": {"HSE06": 0.72, "r2SCAN": -0.05, "r2SCAN_in_the_large_cell": -0.06}, "below_conduction_band_in_HSE06_eV": 2.42}, {"transition": "(+1/0)", "above_valence_band_eV": {"HSE06": 1.36, "r2SCAN": 1.19, "r2SCAN_in_the_large_cell": 1.18}, "below_conduction_band_in_HSE06_eV": 1.78}, {"transition": "(0/-1)", "above_valence_band_eV": {"HSE06": 2.2, "r2SCAN": 1.92, "r2SCAN_in_the_large_cell": 1.91}, "below_conduction_band_in_HSE06_eV": 0.94}], "parts_alone": {"Si_C": {"stable_charges_in_HSE06": [1, 0], "charge_transition_levels": [{"transition": "(+1/0)", "above_valence_band_eV": {"HSE06": 0.3, "r2SCAN": 0.05, "r2SCAN_in_the_large_cell": 0.07}, "below_conduction_band_in_HSE06_eV": 2.84}]}, "V_Si": {"stable_charges_in_HSE06": [1, 0, -1], "charge_transition_levels": [{"transition": "(+1/0)", "above_valence_band_eV": {"HSE06": 1.08, "r2SCAN": 0.99, "r2SCAN_in_the_large_cell": 0.99}, "below_conduction_band_in_HSE06_eV": 2.06}, {"transition": "(0/-1)", "above_valence_band_eV": {"HSE06": 1.96, "r2SCAN": 1.76, "r2SCAN_in_the_large_cell": 1.76}, "below_conduction_band_in_HSE06_eV": 1.18}]}}, "states": [{"method": "HSE06, with r²SCAN's change to the finer mesh in its energy", "charge": 4, "stable_for_fermi_levels_eV": null, "net_spin_μB": 3, "structure": "One V lies between the sites, with 5 C at 2.11 to 2.52 Å and 6 Si at 2.25 to 2.63 Å. A 4-fold site of C is empty, 1.79 Å from the V. Its largest moments, in μB, are 2.15 on V, 0.13 on Si, 0.11 on C and 0.11 on C.", "energy_eV": {"HSE06": -2656.51}, "of_which_Kumagai_Oba_correction_eV": 2.967}, {"method": "HSE06, with r²SCAN's change to the finer mesh in its energy", "charge": 3, "stable_for_fermi_levels_eV": [0.0, 0.17], "net_spin_μB": 0, "structure": "One V lies between the sites, with 5 C at 2.07 to 2.67 Å and 6 Si at 2.20 to 2.59 Å. A 4-fold site of C is empty, 1.70 Å from the V.", "energy_eV": {"HSE06": -2656.985}, "of_which_Kumagai_Oba_correction_eV": 1.768, "nearest_atoms": ["V 0.65 0.38 -0.39", "Si -2.29 -1.32 1.03", "Si -0.72 1.54 1.11", "Si 0.97 -1.39 1.11", "C 0.89 2.29 0.38", "C 2.43 -0.37 0.38", "Si -0.84 -0.48 -1.74", "Si 2.53 -0.42 -1.60", "Si 0.90 2.40 -1.61", "C 0.88 -1.25 -2.11", "C -0.64 1.38 -2.11", "Si 2.51 1.45 1.07"], "next_state_found": {"method": "HSE06, with r²SCAN's change to the finer mesh in its energy", "higher_by_eV": {"HSE06": 0.07}, "net_spin_μB": 0, "structure": "One V lies between the sites, with 3 C at 1.99 to 2.00 Å and 6 Si at 2.27 to 2.52 Å. A 4-fold site of C is empty, 1.57 Å from the V."}}, {"method": "HSE06, with r²SCAN's change to the finer mesh in its energy", "charge": 2, "stable_for_fermi_levels_eV": [0.17, 0.72], "net_spin_μB": 1, "structure": "One V lies between the sites, with 4 C at 2.14 to 2.40 Å and 6 Si at 2.16 to 2.64 Å. A 4-fold site of C is empty, 1.57 Å from the V. Its largest moments, in μB, are 0.88 on V.", "energy_eV": {"HSE06": -2656.815}, "of_which_Kumagai_Oba_correction_eV": 0.855, "nearest_atoms": ["V 0.60 0.35 -0.37", "Si -2.12 -1.23 0.95", "Si -0.68 1.56 1.10", "Si 1.01 -1.37 1.10", "C 0.95 2.33 0.36", "C 2.50 -0.34 0.36", "Si -0.80 -0.46 -1.80", "C 0.92 -1.24 -2.13", "C -0.61 1.42 -2.13", "Si 2.56 -0.39 -1.59", "Si 0.94 2.42 -1.59", "Si 2.53 1.46 1.04"], "next_state_found": {"method": "HSE06", "higher_by_eV": {"HSE06": 0.48}, "net_spin_μB": 1, "structure": "One V lies between the sites, with 3 C at 2.01 to 2.08 Å and 6 Si at 2.24 to 2.57 Å. A 4-fold site of C is empty, 1.48 Å from the V. Its largest moments, in μB, are 0.76 on V."}}, {"method": "HSE06, with r²SCAN's change to the finer mesh in its energy", "charge": 1, "stable_for_fermi_levels_eV": [0.72, 1.36], "net_spin_μB": 0, "structure": "One Si lies 0.32 Å from a 4-fold site of C, with 3 Si at 2.20 Å and 1 V at 2.29 Å. One V lies 0.72 Å from a 4-fold site of Si, with 4 C at 1.90 to 2.37 Å and 4 Si at 2.29 to 2.63 Å. Those two atoms are 2.29 Å apart.", "energy_eV": {"HSE06": -2656.09}, "of_which_Kumagai_Oba_correction_eV": 0.262, "nearest_atoms": ["Si 0.00 0.00 1.15", "V 0.00 0.00 -1.15", "C 0.00 -1.90 -1.08", "C -1.64 0.95 -1.08", "C 1.65 0.95 -1.08", "Si 0.00 1.97 2.12", "Si 1.71 -0.98 2.13", "Si -1.71 -0.99 2.12", "C 0.00 0.00 -3.51", "Si 0.00 -1.86 -3.00", "Si -1.61 0.93 -3.00", "Si 1.62 0.93 -3.00"], "next_state_found": {"method": "HSE06", "higher_by_eV": {"HSE06": 0.45}, "net_spin_μB": 0, "structure": "One Si lies on a 4-fold site of C, with 3 Si at 2.20 to 2.21 Å and 1 V at 2.27 Å. One V lies 0.64 Å from a 4-fold site of Si, with 3 C at 1.89 to 1.90 Å and 2 Si at 2.27 to 2.65 Å. Those two atoms are 2.27 Å apart."}}, {"method": "HSE06, with r²SCAN's change to the finer mesh in its energy", "charge": 0, "stable_for_fermi_levels_eV": [1.36, 2.2], "net_spin_μB": 1, "structure": "One Si lies on a 4-fold site of C, with 3 Si at 2.18 to 2.19 Å and 1 V at 2.28 Å. One V lies 0.68 Å from a 4-fold site of Si, with 4 C at 1.90 to 2.41 Å and 2 Si at 2.28 to 2.61 Å. Those two atoms are 2.28 Å apart. Its largest moments, in μB, are 0.94 on V.", "energy_eV": {"HSE06": -2654.727}, "of_which_Kumagai_Oba_correction_eV": 0, "nearest_atoms": ["Si 0.02 -0.01 1.14", "V -0.02 0.01 -1.14", "C -1.66 0.96 -1.14", "C 0.03 -1.96 -1.16", "C 1.72 0.96 -1.16", "Si 0.04 1.96 2.10", "Si -1.68 -1.00 2.10", "Si 1.73 -0.99 2.09", "C 0.04 -0.02 -3.54", "Si -1.58 0.91 -3.03"], "next_state_found": {"method": "HSE06", "higher_by_eV": {"HSE06": 0.43}, "net_spin_μB": 1, "structure": "One V lies 0.57 Å from a 4-fold site of Si, with 3 C at 1.90 to 1.96 Å and 1 Si at 2.25 Å. One Si lies on a 4-fold site of C, with 3 Si at 2.18 to 2.19 Å and 1 V at 2.25 Å. Those two atoms are 2.25 Å apart. Its largest moments, in μB, are 0.96 on V."}}, {"method": "HSE06, with r²SCAN's change to the finer mesh in its energy", "charge": -1, "stable_for_fermi_levels_eV": [2.2, 3.14], "net_spin_μB": 2, "structure": "One Si lies on a 4-fold site of C, with 3 Si at 2.18 Å and 1 V at 2.28 Å. One V lies 0.67 Å from a 4-fold site of Si, with 4 C at 2.00 to 2.42 Å and 4 Si at 2.28 to 2.65 Å. Those two atoms are 2.28 Å apart. Its largest moments, in μB, are 1.69 on V.", "energy_eV": {"HSE06": -2652.522}, "of_which_Kumagai_Oba_correction_eV": 0.061, "nearest_atoms": ["Si 0.00 0.00 1.14", "V 0.00 0.00 -1.14", "C 0.00 -2.00 -1.19", "C -1.73 0.99 -1.19", "C 1.74 1.00 -1.19", "Si 0.00 1.96 2.09", "Si 1.69 -0.97 2.10", "Si -1.70 -0.98 2.09", "C 0.00 0.00 -3.56"], "next_state_found": {"method": "HSE06", "higher_by_eV": {"HSE06": 0.54}, "net_spin_μB": 2, "structure": "One Si lies on a 4-fold site of C, with 3 Si at 2.17 Å and 1 V at 2.23 Å. One V lies 0.56 Å from a 4-fold site of Si, with 3 C at 1.98 to 1.99 Å and 1 Si at 2.23 Å. Those two atoms are 2.23 Å apart. Its largest moments, in μB, are 1.75 on V."}}, {"method": "HSE06, with r²SCAN's change to the finer mesh in its energy", "charge": -2, "stable_for_fermi_levels_eV": null, "net_spin_μB": 3, "structure": "One Si lies 0.34 Å from a 4-fold site of C, with 3 Si at 2.18 Å and 1 V at 2.31 Å. One V lies 0.76 Å from a 4-fold site of Si, with 4 C at 2.03 to 2.35 Å and 4 Si at 2.31 to 2.59 Å. Those two atoms are 2.31 Å apart. Its largest moments, in μB, are 2.13 on V.", "energy_eV": {"HSE06": -2648.864}, "of_which_Kumagai_Oba_correction_eV": 0.441}], "search": {"charges_tried": [-3, -2, -1, 0, 1, 2, 3, 4, 5], "r2SCAN_relaxations_in_the_small_cell": 520, "r2SCAN_relaxations_in_the_main_cell": 43, "HSE06_relaxations": 36}, "host_crystal": {"lattice": "relaxed in r²SCAN", "primitive_cell_Å": ["3.0775 0.0000 0.0000", "-1.5388 2.6652 0.0000", "0.0000 0.0000 10.0765"], "atoms_Å": ["Si 0.0000 0.0000 10.0762", "Si 0.0000 0.0000 5.0380", "Si 0.0000 1.7768 2.5194", "Si 1.5388 0.8884 7.5577", "C 0.0000 0.0000 1.8885", "C 0.0000 0.0000 6.9268", "C 0.0000 1.7768 4.4143", "C 1.5388 0.8884 9.4526"], "static_permittivity_in_r2SCAN_xx_yy_zz": [9.7, 9.7, 10.4], "supercells": {"small": {"atoms": 96, "nearest_image_Å": 10.7}, "main": {"atoms": 160, "nearest_image_Å": 12.3, "matrix": [[0, 4, 0], [2, -1, -1], [-5, -2, 0]], "k_point": [0.188, 0.145, 0.25]}, "large": {"atoms": 320, "nearest_image_Å": 15.9}}}, "run_times": ["search of many r²SCAN relaxations, four at a time, in the small cell, 12 runs (96 atoms): 684 to 1,800 s each on 16 vCPUs (AMD EPYC).", "r²SCAN relaxation, in the main cell, 47 runs: 28 to 232 s each on 8 vCPUs (AMD EPYC, Intel Xeon).", "HSE06 band edges, in the primitive cell (8 atoms): 8 s on 32 vCPUs (AMD EPYC).", "r²SCAN band edges, in the primitive cell, 2 runs (8 atoms): 6 to 10 s each on 32 vCPUs (AMD EPYC).", "HSE06 relaxation, in the main cell, 37 runs: 5 to 22 s each on one H100.", "r²SCAN single point, in the main cell on 2×2×2 k-points, 30 runs: 34 to 87 s each on 16 vCPUs (AMD EPYC).", "r²SCAN single point, in the main cell, 11 runs: 18 to 80 s each on 8 vCPUs (AMD EPYC, Intel Xeon).", "r²SCAN relaxation, in the large cell: 31 s on 32 vCPUs (AMD EPYC).", "r²SCAN relaxation, in the large cell, 5 runs: 5 to 8 s each on one H100."]}